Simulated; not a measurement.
{"formula": "Sc4Ru3Si", "space_group": "P4/mmm", "property": "Mössbauer parameters", "of": {"nucleus": "99Ru"}, "method": {"name": "r²SCAN", "program": "dft", "known_error": "In our tests its isomer shifts missed 11 measured ones by 0.06 mm/s on average, of a range of 1.9."}, "notes": ["The parameters are for atoms at rest. Velocities are for the γ ray of 89.4 keV. The coupling is eQVzz, for the excited level's tabulated quadrupole moment Q of +231 mb (Stone, IAEA, INDC(NDS)-0833, 2021). A site's number counts its element's sites in the structure's order.", "The isomer shift is against Ru metal, from the density at the nucleus by a straight line that is fitted to the measured shifts of 11 sites. Four of those are complex ions, which we calculated in salts of our own choice. We haven't compared this nucleus's calculated couplings with measured ones."], "structure": {"cell": {"a": 3.261, "c": 12.489}, "sites": [["Sc", "2g", 0, 0, 0.1241], ["Sc", "2g", 0, 0, 0.37], ["Ru", "1c", 0.5, 0.5, 0], ["Ru", "2h", 0.5, 0.5, 0.2574], ["Si", "1d", 0.5, 0.5, 0.5]], "relaxed_in": "r²SCAN", "starting_structure": "a calculated one from the Alexandria database"}, "values": {"sites": {"Ru1": {"isomer_shift_mm_per_s": -0.16, "quadrupole_coupling_mm_per_s": -0.26, "Vzz_1e21_V_per_m2": -3.33, "asymmetry": 0, "Vzz_axis": "along c"}, "Ru2": {"isomer_shift_mm_per_s": -0.11, "quadrupole_coupling_mm_per_s": 0.05, "Vzz_1e21_V_per_m2": 0.69, "asymmetry": 0, "Vzz_axis": "along c"}}, "mean_isomer_shift_mm_per_s": -0.13}, "ground_state": {"method": "r²SCAN", "program": "dft", "energy_above_hull_meV_per_atom": 67, "magnetic_order": "none"}, "notes_on_the_results": {"notes": ["By Löwdin's projections, Ru1's d orbitals hold 7.60 electrons, and dxy + dx²−y² − (dxz + dyz)/2 − dz² is +0.01, with z along the axis of Vzz; Ru2's d orbitals hold 7.56 electrons, and dxy + dx²−y² − (dxz + dyz)/2 − dz² is +0.04, with z along the axis of Vzz. These counts move charge from anions to cations, so they compare only between sites with like neighbours, and to about 0.03 electron. A positive imbalance makes Vzz more positive, but uneven p orbitals, which aren't counted, often outweigh it."]}, "run_times": {"this_property": ["r²SCAN single point with electric field gradients (8 atoms, 3,240 k-points): 14 s on 16 vCPUs (AMD EPYC).", "r²SCAN single point with electric field gradients (8 atoms, 1,452 k-points): 23 s on 4 vCPUs (AMD EPYC).", "r²SCAN single point (8 atoms, 676 k-points): 16 s on 4 vCPUs (AMD EPYC).", "Together these used 6.3 vCPU-minutes."]}}